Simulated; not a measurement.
{"formula": "Fe4Co3", "space_group": "R3m", "property": "electric field gradients and quadrupole couplings", "method": {"name": "r²SCAN", "program": "dft", "known_error": "In our tests on 74 crystals, none a known magnet or with a U, 83 quadrupole couplings lay typically 10% from the measured ones, but small ones can be far off, and in four salts with nearly degenerate d orbitals Fe's Mössbauer splittings were mostly 1.6 to 3 times too large."}, "notes": ["The gradients are for atoms at rest. Vzz is the tensor's principal value of largest size. A coupling is the size of eQVzz/h, for the isotope's tabulated quadrupole moment Q (Stone, IAEA, INDC(NDS)-0833, 2021). A site's number counts its element's sites in the structure's order.", "The gradients are those of the magnetic state, whose order, uneven filling of the orbitals or slight distortion can give a site a gradient or an asymmetry that the structure's symmetry forbids. Where it makes a site's atoms differ, the largest is given. An NQR line leaves out the hyperfine field of that order, which would split it.", "The remaining notes are on the crystal's structure and ground state.", "r²SCAN puts the magnetic metals Cr, Fe and Co too low in energy beside many of their compounds, so one that has been made can seem unstable, most of all where that element is among its competing phases.", "r²SCAN can give a metal moments that are too large, or that the real one lacks, and can choose the wrong order."], "caution": "Some of these results are doubtful; see the notes after them.", "values": {"sites": {"Fe1": {"Vzz_1e21_V_per_m2": 0.24, "asymmetry": 0.0}, "Fe2": {"Vzz_1e21_V_per_m2": -1.78, "asymmetry": 0.0}, "Fe3": {"Vzz_1e21_V_per_m2": 1.52, "asymmetry": 0.0}, "Fe4": {"Vzz_1e21_V_per_m2": 0.55, "asymmetry": 0.0}, "Co1": {"Vzz_1e21_V_per_m2": -0.49, "asymmetry": 0.0, "Vzz_axis": "along c (towards a neighbouring Fe)", "isotope": "59Co", "quadrupole_coupling_size_MHz": 5.03, "highest_NQR_line_MHz": 1.08}, "Co2": {"Vzz_1e21_V_per_m2": -0.46, "asymmetry": 0.0, "Vzz_axis": "along c (along its bonds to Co and Fe)", "isotope": "59Co", "quadrupole_coupling_size_MHz": 4.72, "highest_NQR_line_MHz": 1.01}, "Co3": {"Vzz_1e21_V_per_m2": 1.17, "asymmetry": 0.0, "Vzz_axis": "along c (along its bonds to Co and Fe)", "isotope": "59Co", "quadrupole_coupling_size_MHz": 11.9, "highest_NQR_line_MHz": 2.54}}}, "structure": {"cell": {"a": 4.007, "c": 17.184}, "sites": [["Fe", "3a", 0, 0, 0], ["Fe", "3a", 0, 0, 0.1435], ["Fe", "3a", 0, 0, 0.2867], ["Fe", "3a", 0, 0, 0.5714], ["Co", "3a", 0, 0, 0.4287], ["Co", "3a", 0, 0, 0.7142], ["Co", "3a", 0, 0, 0.8567]], "relaxed_in": "r²SCAN", "starting_structure": "a calculated one from the Alexandria database"}, "ground_state": {"method": "r²SCAN", "program": "dft", "energy_above_hull_meV_per_atom": 66, "magnetic_order": "ferromagnetic"}, "notes_on_the_results": {"notes": ["By Löwdin's projections, Co1's d orbitals hold 7.74 electrons, and dxy + dx²−y² − (dxz + dyz)/2 − dz² is −0.02, with z along the axis of Vzz; Co2's d orbitals hold 7.72 electrons, and dxy + dx²−y² − (dxz + dyz)/2 − dz² is −0.01, with z along the axis of Vzz; Co3's d orbitals hold 7.76 electrons, and dxy + dx²−y² − (dxz + dyz)/2 − dz² is +0.04, with z along the axis of Vzz. These counts move charge from anions to cations, so they compare only between sites with like neighbours, and to about 0.03 electron. A positive imbalance makes Vzz more positive, but uneven p orbitals, which aren't counted, often outweigh it.", "At Fe1, Fe2, Fe3 and Fe4, a coarser mesh of k-points may change the gradient by up to a quarter, or by 0.04 × 10²¹ V/m² where it is small.", "The remaining notes are on the crystal's structure and ground state.", "Another structure of this formula, one from Alexandria in space group I4/mmm, lies 59 meV per atom below the crystal."]}, "run_times": {"this_property": ["r²SCAN single point with electric field gradients, 2 runs (7 atoms, spin-polarised): 73 s (2,560 k-points) and 3.0 min (5,324 k-points) on 16 vCPUs (Intel Xeon).", "r²SCAN single point (7 atoms, 1,323 k-points, spin-polarised): 4.6 min on 4 vCPUs (Intel Xeon).", "Together these used 85 vCPU-minutes."]}}